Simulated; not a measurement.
{"formula": "CsLaSnBr6", "space_group": "P312", "property": "Bader charges", "method": {"name": "r²SCAN+rVV10, with Bader's analysis of the density", "program": "our DFT code", "known_error": "In our tests on over 100 crystals, our DFT code's and VASP's mean charges of an element differed by 0.01 e in the median, and by about 0.3 e at most, in perchlorates, where our DFT code's match a calculation with all the electrons."}, "notes": ["A Bader charge is not an oxidation state: in a salt it's usually smaller, and in an alloy it also counts how the atoms share the space.", "Our own script averages the atoms' charges, and gives any maximum of the density on a bond between two like atoms of a non-metal or metalloid to those atoms.", "The values leave out spin–orbit coupling.", "The remaining notes are on the crystal's structure and ground state.", "The gap of a halide in r²SCAN+rVV10 is typically 25 to 35% too narrow, by our tests.", "With spin–orbit coupling a gap in r²SCAN+rVV10 is usually too narrow, so it needn't be nearer the real one than the gap without."], "structure": {"cell": {"a": 7.765, "c": 7.274}, "sites": [["Cs", "1a", 0, 0, 0], ["La", "1d", "1/3", "2/3", 0.5], ["Sn", "1f", "2/3", "1/3", 0.5], ["Br", "6l", 0.0022, 0.3876, 0.2641]], "relaxed_in": "r²SCAN+rVV10", "starting_structure": "a calculated one from the Alexandria database"}, "values": {"mean_charges_e": {"Cs": 0.87, "La": 2.01, "Sn": 1.22, "Br": -0.68}, "mean_basin_volumes_Å3": {"Cs": 40.9, "La": 22.0, "Sn": 23.6, "Br": 44.5}}, "ground_state": {"method": "r²SCAN+rVV10", "program": "our DFT code", "energy_above_hull_meV_per_atom": 80, "magnetic_order": "none"}, "notes_on_the_results": {"notes": ["The basins leave out 7% of the cell, where the density is under 0.001 electrons per bohr³."]}, "run_times": {"this_property": ["Our DFT code, r²SCAN+rVV10 single point with Bader charges (9 atoms, 5×5×5 k-mesh): 15 s on 4 vCPUs (AMD EPYC)."]}}